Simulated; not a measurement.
{"formula": "Np2SnF11", "space_group": "Ibam", "property": "orbital make-up of the electronic states", "method": {"name": "r²SCAN+U (U = 1 eV on Np), with Löwdin's projections of the states", "program": "dft", "known_error": "We haven't tested it with a U on an f shell, and without a U another choice of orbitals often changes a share by 10 to 60% of itself, and typically moves a centre by 0.1 eV, or by 0.3 for an early metal's d and 0.7 for a metal's p."}, "notes": ["The DFT code projects the states on free atoms' orbitals, made orthogonal by Löwdin's method, and our own script averages over energy, so counts and shares are approximate.", "A shell's centre is the mean energy of the middle 80% of its filled states, over all its element's atoms, and its marks are the means around their 10% and 90% points. Its count includes its share of the bonds, so a formally empty shell has one too.", "What a shell has below the lowest energy that is counted, as in the 2s bands of N, O and F, is left out, so its count can be short.", "Energies are from the Fermi level, and states are counted down to −12 eV, or −17 for Sn 5s. A shell may have gaps between its marks, so its centre is a mean and needn't be a level. Weight in a distant band can pull a mark far out, and the centre too.", "The U lowers the filled states of the shell that it acts on and raises the empty ones, so these figures depend on its size.", "In reality the 5f states of Np are much changed by spin–orbit coupling and by correlation, which are left out, so their figures are only a rough guide.", "Densities of states are of both spins, and are converged to about 5%, except beside narrow peaks and in dips. Those at the Fermi level are averaged over about 0.1 eV, so beside a steep edge they take in its tail.", "The rest of the states lies in shells that aren't named, such as most elements' outer s, or in no orbital, as between the atoms. Most metals' empty p shells aren't projected on, so their neighbours' counts and shares take in part of that weight.", "The d shell of Np is wide enough to take in part of the neighbours' states, so its weight in the filled states and at the Fermi level can be too high.", "These states are calculated without spin–orbit coupling, which would split Sn 5p.", "The remaining notes are on the crystal's structure and ground state.", "The ground state's moments on neptunium are the spins alone, without the orbital moments that spin–orbit coupling brings. The real moments on neptunium, and their order, may be quite different, or they may vanish.", "r²SCAN+U can choose the wrong magnetic order, or give one to a crystal that really has none."], "caution": "The crystal's structure or ground state is in some doubt; see the notes after the results.", "structure": {"cell": {"a": 8.316, "b": 10.335, "c": 10.495}, "sites": [["Np", "8j", 0.1488, 0.3181, 0], ["Sn", "4a", 0, 0, 0.25], ["F", "4d", 0.5, 0, 0], ["F", "8j", 0.1264, 0.7095, 0], ["F", "16k", 0.0856, 0.1599, 0.1472], ["F", "16k", 0.1961, 0.0651, 0.3573]], "relaxed_in": "r²SCAN+U (U = 1 eV on Np)", "starting_structure": "a calculated one from the Alexandria database"}, "values": {"filled_shells": {"Np 6d": {"electrons_per_atom": 1.0, "centre_eV": -6.23, "lower_mark_eV": -7.5, "upper_mark_eV": -4.8}, "Np 5f": {"electrons_per_atom": 3.8, "centre_eV": -1.3, "lower_mark_eV": -4.6, "upper_mark_eV": -0.3}, "Sn 5s": {"electrons_per_atom": 0.6, "centre_eV": -9.65, "lower_mark_eV": -9.8, "upper_mark_eV": -9.3}, "Sn 5p": {"electrons_per_atom": 0.7, "centre_eV": -7.46, "lower_mark_eV": -7.8, "upper_mark_eV": -6.5}, "F 2p": {"electrons_per_atom": 5.5, "centre_eV": -5.39, "lower_mark_eV": -7.2, "upper_mark_eV": -4.2}}, "states_at_the_fermi_level_per_eV_per_atom": 0.44, "mean_states_per_eV_per_atom_in_ranges_from_the_fermi_level": {"−1.5 to 0 eV": 0.33, "−0.3 to 0 eV": 0.24, "0 to 0.3 eV": 0.23, "0 to 1.5 eV": 0.047}, "shares_at_the_fermi_level_percent": {"Np 5f": 94, "F 2p": 5, "the rest": 1}, "states_at_the_fermi_level_per_eV_per_atom_of_its_element": {"Np 6d": 0.015, "Np 5f": 2.92, "Sn 5s": 0.01, "Sn 5p": 0.003, "F 2p": 0.026}}, "ground_state": {"method": "r²SCAN+U", "program": "dft", "energy_above_hull_meV_per_atom": 119, "magnetic_order": "ferromagnetic", "kind_of_order_is_decided_in_this_method": false}, "notes_on_the_results": {"notes": ["Within 1.5 eV of the Fermi level the density of states, per eV and atom and averaged over about 0.1 eV, is highest (1.05) at −1.10 eV. It stays above half of that from −1.28 to −0.98 eV. Unaveraged, it is under 0.002, as in a gap or a very light band, from about +0.18 to +1.43 eV.", "The remaining notes are on the crystal's structure and ground state.", "The magnetic order is undecided, since a further order might lie lower by a rougher run, and the search that included it couldn't be completed.", "The electrons with a U may settle in several states, and this is the lowest that a search found in this cell.", "The ground state's Fermi level lies less than 0.1 eV above a gap of about 0.7 eV, with 2 electrons between them for every 28 atoms, and about 0.2 eV below a gap of about 1.3 eV, with 2 holes between them for every 28 atoms.", "The crystal comes out as a metal with its U, which suits insulators: a U favours moments, and an order of charges or orbitals that would open a gap can be missed."]}, "run_times": {"this_property": ["r²SCAN+U single point with density of states (28 atoms, 6×6×6 k-mesh, 10×10×10 k-mesh for the density of states, spin-polarised): 13 min on 16 vCPUs (AMD EPYC)."]}}